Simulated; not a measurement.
{"formula": "Ti2FeNiPd2Al2", "space_group": "P-4m2", "property": "plasma frequency and Fermi velocity", "method": {"name": "r²SCAN", "program": "The DFT code and BoltzTraP2 26.3.1", "known_error": "In our tests on 28 metals, its plasma frequencies missed the measured ones by 13% in the median and were mostly too high, most of all in the magnets Fe and FeSn, at 1.7 and 2.6 times the measured."}, "notes": ["BoltzTraP2 interpolated the bands from 100 irreducible k-points. The sums over the Fermi surface are at 300 K, without spin–orbit coupling. The plasma frequency is Drude's, unscreened. All electrons are taken to have one mean free path λ, which isn't calculated. Correlations that make electrons heavier are left out.", "These are the figures of the magnetic order that is given, and can change much with that order.", "The remaining notes are on the crystal's structure and ground state.", "r²SCAN puts the magnetic metals Cr, Fe and Co too low in energy beside many of their compounds, so one that has been made can seem unstable, most of all where that element is among its competing phases.", "r²SCAN can give a metal moments that are too large, or that the real one lacks, and can choose the wrong order."], "values": {"plasma_frequency_eV": 3.68, "rms_fermi_velocity_1e5_m_per_s": 3.6, "resistivity_times_mean_free_path_1e-16_ohm_m2": 13.6, "lowest_plasma_frequency_eV": 3.67, "highest_plasma_frequency_eV": 3.7, "resistivity_times_mean_free_path_along_best_axis_1e-16_ohm_m2": 13.3, "resistivity_times_mean_free_path_along_worst_axis_1e-16_ohm_m2": 13.7}, "structure": {"cell": {"a": 4.272, "c": 6.067}, "sites": [["Ti", "2g", 0, 0.5, 0.2493], ["Fe", "1a", 0, 0, 0], ["Ni", "1c", 0.5, 0.5, 0.5], ["Pd", "1b", 0.5, 0.5, 0], ["Pd", "1d", 0, 0, 0.5], ["Al", "2g", 0, 0.5, 0.7501]], "relaxed_in": "r²SCAN", "starting_structure": "a calculated one from the Open Quantum Materials Database"}, "ground_state": {"method": "r²SCAN", "program": "dft", "energy_above_hull_meV_per_atom": 26, "magnetic_order": "antiferromagnetic"}, "notes_on_the_results": {"notes": ["The plasma frequency is 3.67 eV in the ab plane and 3.70 along c, with a root mean square of 3.68. On their own k-mesh, these sums have 0.55 states per eV and atom at the Fermi level.", "The resistivity times λ is 13.7 × 10⁻¹⁶ Ω m² in the ab plane and 13.3 along c, with a harmonic mean of 13.6."]}, "run_times": {"this_property": ["r²SCAN single point with band energies, 3 runs (16 atoms, 392 k-points, spin-polarised): from 31 s (bands at 45 k-points) to 70 s (bands at 320 k-points) on 16 vCPUs (AMD EPYC), summing to 2.4 min.", "BoltzTraP2, band interpolation and Boltzmann transport, 2 runs (16 atoms, 18 bands): 5 s (45 irreducible k-points) and 5 s (100 irreducible k-points) on 4 vCPUs (AMD EPYC).", "Together these used 39 vCPU-minutes."]}}